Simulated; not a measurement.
{"subject": "Diffusion of one Ti adatom on bare θ-TaN(0001), ending in Ta", "series": ["Adatoms on bare θ-TaN(0001), ending in Ta, in which the adatom changes", "Ti adatoms on bare faces of compounds and semiconductors, in which the substrate changes"], "substrate": "The cell has Ta₄₈N₃₆ and one adatom, in 10.15 × 10.15 Å at 120°, and is 24.1 Å high. The slab was cut from the bulk crystal, with 7 atomic layers, and Ta outermost on both sides. The lowest 3 are held at the bulk's places. Its lattice constants are r²SCAN+rVV10's. θ-TaN has the structure of WC, and isn't the usual hexagonal phase, ε. Barrier films are mostly cubic or amorphous. The clean slab was relaxed in each semilocal method, also from one random shake, which found nothing lower by over 0.02 eV.", "method": {"rev-vdW-DF2": "Plane-wave PAW in the DFT code, with a cutoff of 510 eV (the middle of a smooth one), 3 × 3 k-points centred on Γ, Gaussian smearing of 0.15 eV extrapolated to zero, and a dipole correction. Spin is collinear, with a free moment. Each site and saddle is converged to 0.03 eV/Å on DFT's own forces, and each saddle's DFT curvature along its path is negative or nearly zero, unless a doubt says otherwise. Forces had an SCF tolerance of 1e-6 eV an atom, which is looser than the default. Each energy had the default, and the program's search for lower electronic states. In a magnetic slab that search keeps the order of the slab's moments.", "r²SCAN+rVV10": "Converged in the same way in the same cell, with a cutoff of 510 eV. Its points began at rev-vdW-DF2's, and it had no search of its own for other sites or paths.", "RPBE": "Converged in the same way in the same cell, with a cutoff of 510 eV. Its points began at rev-vdW-DF2's, and it had no search of its own for other sites or paths.", "search": "The learned potential PET-MAD-S v1.6.0 and then PET-OMat-S v1.0.0, corrected to this case's 24 rev-vdW-DF2 points, proposed the structures. From 6 unlike places it found 2 sites and traced 2 paths between sites. Exchange with the surface's atoms isn't covered. Every energy here is DFT's, but which sites a saddle joins, and the stability of each point in other directions, rest on that corrected potential.", "left_out": "The energies have no zero-point or thermal part, and no spin–orbit coupling. The cell is neutral, and the surface has no defects but those named."}, "known_errors": ["Against 87 measured barriers on flat faces, mostly of metals, r²SCAN+rVV10's median error is 26% (0.08 eV), more often too high than too low, which misses our mark of 20%. Between cases that share an adatom or a substrate and differ by over 0.1 eV, it has the right order in 169 of 186 pairs, with a mean error of 47% of the mean difference. The measurements have errors too, and those of different laboratories sometimes differ severalfold. Only 9 of them aren't on metals (Ge(001), Si(001), TiO2(110), graphene), and there the median error is 31% (0.09 eV), or 26% in PBEsol.", "Against 26 measured adsorption energies of metal atoms, nearly all on metals, r²SCAN+rVV10's median error is 26% (0.53 eV; always guessing the measured median gives 15%), and it binds too strongly in 21. That misses our mark of 10%.", "A harder search from other starts, begun on another potential, was made for 19 random cases of this sort (4 slower ones, on the less symmetric faces above all, had not ended, and may do worse). It changed 1 of 18 barriers by over 0.03 eV (+0.12 eV), and 3 more had a value in only one of the searches. Rearranged structures are only met by chance, and it met one over 0.1 eV below the usual search's lowest in 4 of those cases. In one its lowest site was 0.1 eV (3%) lower.", "Thicker or wider slabs of this sort weren't tried with an adatom."], "meanings": "An adsorption energy is from the clean slab and the free atom, and is negative where the atom binds. A barrier for hopping is the highest saddle on the lowest route that was found from the adatom's lowest site to a copy of it, less that site's energy. A structure counts as rearranged, and not as a site, if an atom of the slab has left its place, or if the adatom lies over 2 Å below where it would touch the slab from above (by covalent radii).", "doubts": ["Some of these results are doubtful; see the notes after them."], "energies_eV": {"barrier for hopping, in the easiest direction": {"rev-vdW-DF2": 0.192, "r²SCAN+rVV10": 0.201, "RPBE": 0.19}, "adsorption energy": {"rev-vdW-DF2": -5.295, "r²SCAN+rVV10": -5.23, "RPBE": -4.862}}, "agreement_between_methods": ["The barrier for hopping spans 0.011 eV among these 3 methods, or 6% of their mean size.", "The adsorption energy spans 0.433 eV among these 3 methods, or 8% of their mean size.", "They agree on the sign of each energy that more than one of them gives."], "rates_per_second": {"about": "At 25, 100, 250 and 400 °C, for crossing one copy of that saddle from the site that its barrier counts from, by transition-state theory with no tunnelling or recrossing. Every method takes rev-vdW-DF2's prefactors, which treat the adatom alone, on a held slab, as a quantum harmonic oscillator. The prefactors haven't been checked against measurements, and an error of 0.1 eV in a barrier changes a rate 49-fold at 25 °C and 5.6-fold at 400 °C.", "hopping, in the easiest direction": {"prefactor": "2.6e12, 2.6e12, 2.6e12, 2.5e12 (from vibrations of 2.8, 2.8 and 7.4 THz at the site, and 3.2 and 7.3 THz across the saddle)", "rev-vdW-DF2": "1.5e9, 6.5e9, 3.6e10, 9.3e10", "r²SCAN+rVV10": "1.0e9, 4.9e9, 3.0e10, 8.0e10", "RPBE": "1.6e9, 6.9e9, 3.8e10, 9.6e10", "fastest_over_slowest": "1.5, 1.4, 1.3, 1.2"}}, "routes_in_rev-vdW-DF2": {"barrier for hopping, in the easiest direction": "Routes of this height span the whole plane. On the corrected potential one of them has 2 moves, of 1.7 and 1.6 Å, and advances by (0.0, 2.9) Å."}, "sites_and_saddles_in_rev-vdW-DF2": {"lowest site": {"nearest_neighbours_A": "3 Ta at 2.71", "height_over_the_clean_slab's_outermost_atom_A": 2.07, "most_displaced_atom_of_the_slab": "Ta, by 0.04 Å", "adatom's_Bader_charge_e": 0.48, "adatom's_Hirshfeld_moment_muB": 1.56, "cell's_moment_muB": 1.77, "change_in_the_work_function_eV": -1.02, "atoms_around_the_adatom_A": "Ti 0.00 0.00 0.00; Ta 0.86 1.48 -2.10; Ta -1.72 0.00 -2.10; Ta 0.86 -1.49 -2.10; N 1.69 0.00 -3.54; N -0.85 1.47 -3.54; N -0.85 -1.47 -3.54; Ta 3.38 0.00 -2.05; Ta -1.69 2.93 -2.05; Ta -1.69 -2.93 -2.05"}, "saddle of the hop": {"energy_over_the_lowest_site_eV": 0.192, "nearest_neighbours_A": "2 Ta at 2.63, 1 Ta at 3.09", "height_over_the_clean_slab's_outermost_atom_A": 2.11, "most_displaced_atom_of_the_slab": "Ta, by 0.05 Å", "adatom's_Bader_charge_e": 0.52, "adatom's_Hirshfeld_moment_muB": 1.54, "cell's_moment_muB": 1.61, "change_in_the_work_function_eV": -1.0, "adatom's_rough_share_of_the_motion_along_the_path": 0.99, "atoms_around_the_adatom_A": "Ti 0.00 0.00 0.00; Ta 1.40 -0.55 -2.15; Ta -1.18 0.94 -2.15; Ta -1.14 -1.98 -2.09; Ta 1.36 2.37 -2.10; N -0.31 -0.54 -3.59"}}, "clean_surface": {"work_function_eV": {"rev-vdW-DF2": 5.22, "r²SCAN+rVV10": 5.22, "RPBE": 4.92}, "top_layer's_d_band_centre_from_the_Fermi_level_eV": {"rev-vdW-DF2": {"Ta": 1.27}}, "largest_Hirshfeld_moment_of_an_atom_muB": {"rev-vdW-DF2": 0.0, "r²SCAN+rVV10": 0.32, "RPBE": 0.0}}, "free_atom": {"moment_muB": {"rev-vdW-DF2": 3.5, "r²SCAN+rVV10": 4.0, "RPBE": 3.7}, "note": "Each is that method's lowest state, while the real atom has 2 unpaired electrons (by ASE's table)."}, "notes_on_the_results": {"doubts": ["The search in rev-vdW-DF2 ended with a site or path that DFT hadn't converged and that might change a barrier.", "For the clean slab, the program warned in r²SCAN+rVV10 that a lower magnetic order may exist.", "For the lowest site, saddle of the hop and clean slab, the program warned in r²SCAN+rVV10 that it couldn't confirm the electronic state as the lowest.", "The clean slab is magnetic in r²SCAN+rVV10 (up to 0.32 μB on an atom), but not in rev-vdW-DF2 and RPBE. That magnetism may be an error of the functional, which its values then carry."]}, "run_times": ["r²SCAN+rVV10 relaxation of a clean slab (84 atoms): 3,736 s on 16 vCPUs (AMD EPYC).", "rev-vdW-DF2 relaxation of a clean slab, 2 runs (84 atoms): 76 to 416 s each on 16 vCPUs (AMD EPYC).", "search for sites and paths on the learned potential PET-MAD-S v1.6.0 (85 atoms): 68 s on 8 vCPUs (Intel Xeon).", "rev-vdW-DF2 single points that steer the search in the DFT code, 4 runs (85 atoms): 160 to 437 s each on 16 vCPUs (AMD EPYC, Intel Xeon, Intel Xeon 6975P-C).", "search for sites and paths on the learned potential PET-OMat-S v1.0.0, corrected to the DFT points so far, 5 runs (85 atoms): 96 to 237 s each on 8 vCPUs (AMD EPYC, Intel Xeon).", "rev-vdW-DF2 points that settle a minimum, and its search for lower states, in the DFT code, 4 runs (85 atoms): 521 to 1,776 s each on 16 vCPUs (AMD EPYC, Intel Xeon, Intel Xeon 6975P-C).", "rev-vdW-DF2 points that settle a saddle, and its search for lower states, in the DFT code (85 atoms): 4,088 s on 16 vCPUs (AMD EPYC).", "rev-vdW-DF2 single point of a clean slab, with the search for lower states, in the DFT code (84 atoms): 363 s on 16 vCPUs (AMD EPYC).", "rev-vdW-DF2 states of a free atom in the DFT code (1 atoms): 124 s on 8 vCPUs (AMD EPYC).", "rev-vdW-DF2 single points for the adatom's vibrations in the DFT code, 2 runs (85 atoms): 836 to 1,665 s each on 16 vCPUs (Intel Xeon, Intel Xeon 6975P-C).", "r²SCAN+rVV10 single point of a clean slab, with the search for lower states, in the DFT code (84 atoms): 2,567 s on 16 vCPUs (AMD EPYC).", "r²SCAN+rVV10 states of a free atom in the DFT code (1 atoms): 75 s on 8 vCPUs (AMD EPYC).", "r²SCAN+rVV10 points that settle a minimum, and its search for lower states, in the DFT code (85 atoms): 5,382 s on 16 vCPUs (Intel Xeon 6975P-C).", "r²SCAN+rVV10 points that settle a saddle, and its search for lower states, in the DFT code (85 atoms): 13,609 s on 16 vCPUs (Intel Xeon 6975P-C).", "RPBE relaxation of a clean slab, 2 runs (84 atoms): 134 to 441 s each on 16 vCPUs (AMD EPYC).", "RPBE single point of a clean slab, with the search for lower states, in the DFT code (84 atoms): 514 s on 16 vCPUs (AMD EPYC).", "RPBE states of a free atom in the DFT code (1 atoms): 61 s on 8 vCPUs (AMD EPYC).", "RPBE points that settle a minimum, and its search for lower states, in the DFT code (85 atoms): 826 s on 16 vCPUs (Intel Xeon).", "RPBE points that settle a saddle, and its search for lower states, in the DFT code (85 atoms): 3,452 s on 16 vCPUs (AMD EPYC)."]}